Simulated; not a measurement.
{"formula": "CaHgF5", "space_group": "C2/c", "property": "magnetic ordering temperature, exchange couplings and magnons", "method": {"name": "r²SCAN fit to collinear orders' energies, with a classical Monte Carlo", "program": "The DFT code and UppASD 6.0.2", "known_error": "Our tests had too few crystals with such spins to give its error."}, "notes": ["The couplings are from the energies of collinear orders, with the relaxed crystal held. 20 runs were made, in cells of up to 28 atoms. The k-meshes have 42 to 75 points.", "The Curie–Weiss temperature is much rougher than an ordering temperature, and can have the wrong sign where couplings compete.", "A coupling's neighbours are the number of such pairs that an atom of its first site has, on average.", "With the same couplings, quantum spins S would have mean-field and Curie–Weiss temperatures (S + 1)/S times as large as these classical ones.", "The values leave out spin–orbit coupling.", "The remaining notes are on the crystal's structure and ground state.", "r²SCAN can choose the wrong magnetic order, or give one to a crystal that really has none."], "caution": "Some of these results are doubtful; see the notes after them.", "values": {"neel_temperature_K": 26, "mean_field_temperature_K": 52, "curie_weiss_temperature_K": -24, "model_keeps_the_order": true, "magnon_bandwidth_meV": 34, "fastest_magnon_speed_km_per_s": 21, "mean_spins_with_what_they_induce_μB": {"Hg": 1.0}, "chief_couplings": [{"pair": "Hg–Hg", "distance_Å": 4.09, "neighbours": 2, "spins": "parallel", "J_meV": 1.81}, {"pair": "Hg–Hg", "distance_Å": 6.87, "neighbours": 2, "spins": "opposed", "J_meV": -2.36}, {"pair": "Hg–Hg", "distance_Å": 7.99, "neighbours": 4, "spins": "opposed", "J_meV": -1.3}]}, "structure": {"cell": {"a": 9.455, "b": 6.867, "c": 8.189, "beta": 115.65}, "sites": [["Ca", "4e", 0, 0.4644, 0.25], ["Hg", "4a", 0, 0, 0], ["F", "4e", 0, 0.1384, 0.25], ["F", "8f", 0.0059, 0.3167, 0.9663], ["F", "8f", 0.2382, 0.0124, 0.6243]], "relaxed_in": "r²SCAN", "starting_structure": "a calculated one from the Alexandria database"}, "ground_state": {"method": "r²SCAN", "program": "dft", "energy_above_hull_meV_per_atom": 84, "magnetic_order": "antiferromagnetic"}, "notes_on_the_results": {"notes": ["No d or f shell in it has a moment of over 0.25 μB, so the model takes the atoms with the largest moments for its spins. Such moments needn't act as rigid spins, so its temperatures may be far off.", "They are fitted to E = −Σ J e·e over pairs of unit vectors, so a positive J favours parallel spins. There are 7 couplings, out to 8.2 Å, which take in those of longer bonds. Of the couplings, 4 are too small to tell from none, and taken as none. The fit misses the energies by 0.40 meV per spin, where those energies span 10 meV per spin. So large a misfit could hide weak couplings that matter, so the results are rough.", "All of one atom's couplings add up to: Hg +13.6 meV. In such a sum each counts as positive where it favours this order. In the model, parallel spins lie 9.9 meV per spin above this order, with the structure held.", "In the model this order is stable against every small turn, so no spiral, canting or other order lies lower.", "In one direction its order has next to no stiffness, since its layers or chains are hardly coupled or since couplings cancel, and a lone layer or chain of such spins never quite orders. So the Monte Carlo's figure is only an estimate: the temperature at which the order spreads across the finite sample that was simulated, or across one of its layers. Whether and where the real crystal orders would depend on its anisotropy and on quantum fluctuations, which are left out.", "The magnons are from linear spin-wave theory without anisotropy. The long waves' speed in the slowest direction couldn't be settled.", "The remaining notes are on the crystal's structure and ground state.", "In r²SCAN, a gap as narrow as this crystal's is often half the real one, or less."]}, "run_times": {"this_property": ["r²SCAN single point, 19 runs (spin-polarised): from 9 s (28 atoms, 42 k-points) to 40 s (28 atoms, 45 k-points) on 16 vCPUs, summing to 7.3 min.", "r²SCAN single point (14 atoms, 75 k-points, spin-polarised): 23 s on 4 vCPUs (Intel Xeon).", "UppASD, classical Heisenberg Monte Carlo temperature scan with the model's ground state and spin waves (4 spins and 16 couplings per cell, supercells of some thousands of spins): 36 s on 16 vCPUs (AMD EPYC).", "Together these used 2.1 vCPU-hours."]}}